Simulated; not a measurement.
{"material": "Mo(110) on VC(110) (rock salt structure)", "family": "metal films on conducting carbides and nitrides", "design": {"metal": "Mo(110)", "substrate": "VC(110)"}, "interface": "Mo(110) on VC(110) (rock salt structure)", "metal_structure": "bcc", "model": "A clean film on a clean face, at 0 K. It is strained to a common cell with at least six of its atoms to a layer, and never to a smaller one or a multiple of that, even where the two lattices match, so it usually meets the face at many different sites. The work of adhesion is the work to part them, or twice the metal's surface energy if that is less. The contact angle follows from it by the Young–Dupré equation.", "method": "r²SCAN+rVV10 with PAW at 450 eV, in the DFT code. The learned potential PET-MAD searched for the face's reconstruction and the film's placing, and DFT relaxed the lowest that it found, with the ceramic's lower half held and the film's outer layers rigid. There is no dipole correction. The ceramic's surface energy is that of the lowest reconstruction that PET-MAD found in short searches of the face's smallest cell and of larger ones, by r²SCAN+rVV10, with its own PAW datasets and a smooth cutoff centred on 390 eV. It was relaxed on the slab's top, and the underside's share was taken off, so that the value is for a slab with it on both faces. A longer search might lower it. Each material's crystal, the ceramic's surface energy, the metal's and an insulator's band edges were calculated once beforehand, and aren't among this design's timed runs. The crystals and edges are from the DFT code, and a surface energy whose method isn't given above is from the DFT code.", "check_against_measurements": {"summary": "The work of adhesion was compared with published wetting, mostly read at second hand (Samsonov 1980, Xiao 1996, Nicholas 1998, Frage 2002, and others). Nearly all is of liquid drops, whose works were divided by 0.78, the median ratio of the liquids' measured tensions to the calculated surface energies. Only six pairs on these crystals were scored, too few for a verdict. Changes between Ag, Cu, Co and Ni on TiN were 0.89 J/m² off, against 1.68 for predicting none. The one change of substrate was 2.7 J/m² off, against a single doubtful angle for Co on ZrN, so the least change is supported only for a change of metal. On TiN and TiC, Ag, Cu, Co and Sn came out 0.5 to 1.2 J/m² too high. Pairs that reacted in the laboratory or were disputed were left out, though some are allowed here, such as Co on TiC. The angle was not scored, and the height is unchecked. Those six are all on the rock salt structure. Two that were found later, Cu on Mo₂C and Ag on Ti₂SnC, were missed by 0.1 and 0.2 J/m². The second was calculated to wet fully, so its value is just twice silver's surface energy. The other structures are unchecked, as are films of Sb, Bi and compounds.", "properties": {"work of adhesion": {"bar": "missed, with an error in a change of 1.30 J/m² where at most 0.45 was allowed, on 4 independent changes where 8 were needed", "least_change_taken_as_resolved": "1.5 J/m²"}}}, "caution": "Some of these results are doubtful; see the notes after them.", "work_of_adhesion_J_per_m2": null, "work_to_part_J_per_m2": null, "work_to_part_before_sides_relax_J_per_m2": null, "work_to_part_by_PET_MAD_J_per_m2": null, "given_back_as_sides_relax_J_per_m2": null, "contact_angle_degrees": null, "metal_surface_energy_J_per_m2": 3.37, "ceramic_surface_energy_mean_of_both_faces_J_per_m2": 3.3, "first_layer_above_highest_ceramic_atom_angstrom": 1.59, "first_layer_to_nearest_ceramic_atom": {"Mo–C": {"least_angstrom": 2.04, "mean_angstrom": 2.25, "film_atoms": 7, "film_atoms_near_the_least": 5, "near_means_within_angstrom": 0.35}, "Mo–V": {"least_angstrom": 2.53, "mean_angstrom": 2.65, "film_atoms": 7, "film_atoms_near_the_least": 6, "near_means_within_angstrom": 0.35}}, "in_the_top_angstrom_of_a_cell_of_the_bare_face": "1 C and 1 V, for the reconstruction under the film", "area_angstrom2": 48.4, "film_principal_strains": [0.0433, -0.0508], "angle_as_laid_between_film_shortest_in_plane_bond_and_face_shortest_repeat_degrees": 25.2, "k_mesh": [5, 3, 1], "structure_relaxed_by_PET_MAD": {"cell_angstrom": [[2.926, 4.138, 0.0], [-8.779, 4.138, 0.0], [0.0, 0.0, 27.074]], "elements": ["C", "C", "C", "C", "V", "V", "V", "V", "C", "C", "C", "C", "V", "V", "V", "V", "C", "C", "C", "C", "V", "V", "V", "V", "C", "C", "C", "C", "V", "V", "V", "V", "C", "C", "C", "C", "V", "V", "V", "V", "C", "C", "C", "C", "V", "V", "V", "V", "Mo", "Mo", "Mo", "Mo", "Mo", "Mo", "Mo", "Mo", "Mo", "Mo", "Mo", "Mo", "Mo", "Mo", "Mo", "Mo", "Mo", "Mo", "Mo", "Mo", "Mo", "Mo", "Mo", "Mo", "Mo", "Mo", "Mo", "Mo"], "positions_angstrom": [[-5.851, 6.21, 5.5], [-2.925, 6.21, 5.5], [0.002, 2.072, 5.5], [-2.925, 2.072, 5.5], [-5.851, 4.139, 5.727], [-2.925, 4.139, 5.727], [-8.777, 4.139, 5.727], [0.001, 4.139, 5.727], [-4.389, 4.14, 6.979], [-1.462, 4.14, 6.979], [-7.315, 4.14, 6.979], [1.464, 4.14, 6.979], [-4.388, 6.209, 6.954], [-4.388, 2.07, 6.954], [-7.314, 6.209, 6.954], [-1.462, 2.07, 6.954], [-5.852, 6.207, 8.469], [-2.926, 6.207, 8.469], [-0.0, 2.069, 8.469], [-2.926, 2.069, 8.469], [-5.852, 4.138, 8.469], [-2.926, 4.138, 8.469], [0.0, 0.0, 8.469], [0.0, 4.138, 8.469], [-4.405, 4.136, 9.942], [-1.462, 4.138, 9.942], [-7.317, 4.138, 9.962], [1.478, 4.14, 9.942], [-4.377, 6.202, 9.904], [-4.392, 2.088, 9.937], [1.448, 2.078, 9.906], [-1.465, 2.055, 9.936], [-5.856, 6.204, 11.365], [-2.919, 6.212, 11.397], [-0.011, 2.062, 11.396], [-2.928, 2.068, 11.42], [-5.882, 4.137, 11.444], [-2.937, 4.139, 11.371], [-8.766, 4.138, 11.451], [0.009, 4.135, 11.372], [-4.342, 4.254, 13.269], [-1.462, 4.136, 12.864], [-7.316, 4.134, 12.955], [1.411, 4.03, 13.259], [-4.398, 6.238, 12.648], [-4.386, 1.958, 12.73], [-7.315, 6.172, 12.652], [-1.469, 2.175, 12.73], [0.99, 5.307, 14.979], [-1.013, 7.116, 14.979], [-3.096, 8.825, 14.581], [-5.306, 10.758, 14.974], [1.451, 8.279, 14.924], [-3.486, 5.811, 14.979], [-5.691, 7.751, 14.572], [0.839, 3.843, 17.144], [-1.261, 5.629, 17.191], [-3.375, 7.416, 17.064], [-5.42, 9.15, 17.061], [1.243, 6.793, 17.189], [-0.858, 8.583, 17.144], [-2.934, 10.353, 17.013], [1.037, 5.323, 19.352], [-1.053, 7.097, 19.352], [-3.143, 8.87, 19.352], [-5.233, 10.644, 19.352], [1.455, 8.279, 19.352], [-3.561, 5.915, 19.352], [-5.651, 7.688, 19.352], [0.828, 3.845, 21.574], [-1.262, 5.619, 21.574], [-3.352, 7.392, 21.574], [-5.442, 9.166, 21.574], [1.246, 6.801, 21.574], [-0.844, 8.575, 21.574], [-2.934, 10.348, 21.574]]}, "structure_relaxed_by_DFT": {"cell_angstrom": [[2.926, 4.138, 0.0], [-8.779, 4.138, 0.0], [0.0, 0.0, 27.074]], "elements": ["C", "C", "C", "C", "V", "V", "V", "V", "C", "C", "C", "C", "V", "V", "V", "V", "C", "C", "C", "C", "V", "V", "V", "V", "C", "C", "C", "C", "V", "V", "V", "V", "C", "C", "C", "C", "V", "V", "V", "V", "C", "C", "C", "C", "V", "V", "V", "V", "Mo", "Mo", "Mo", "Mo", "Mo", "Mo", "Mo", "Mo", "Mo", "Mo", "Mo", "Mo", "Mo", "Mo", "Mo", "Mo", "Mo", "Mo", "Mo", "Mo", "Mo", "Mo", "Mo", "Mo", "Mo", "Mo", "Mo", "Mo"], "positions_angstrom": [[-5.851, 6.21, 5.5], [-2.925, 6.21, 5.5], [0.002, 2.072, 5.5], [-2.925, 2.072, 5.5], [-5.851, 4.139, 5.727], [-2.925, 4.139, 5.727], [-8.777, 4.139, 5.727], [0.001, 4.139, 5.727], [-4.389, 4.14, 6.979], [-1.462, 4.14, 6.979], [-7.315, 4.14, 6.979], [1.464, 4.14, 6.979], [-4.388, 6.209, 6.954], [-4.388, 2.07, 6.954], [-7.314, 6.209, 6.954], [-1.462, 2.07, 6.954], [-5.852, 6.207, 8.469], [-2.926, 6.207, 8.469], [0.0, 2.069, 8.469], [-2.926, 2.069, 8.469], [-5.852, 4.138, 8.469], [-2.926, 4.138, 8.469], [0.0, 0.0, 8.469], [0.0, 4.138, 8.469], [-4.399, 4.138, 9.924], [-1.464, 4.14, 9.93], [-7.315, 4.141, 9.943], [1.472, 4.142, 9.925], [-4.378, 6.196, 9.909], [-4.392, 2.092, 9.928], [1.45, 2.09, 9.907], [-1.462, 2.052, 9.928], [-5.852, 6.209, 11.36], [-2.925, 6.211, 11.389], [-0.004, 2.069, 11.39], [-2.927, 2.071, 11.418], [-5.859, 4.144, 11.43], [-2.943, 4.128, 11.373], [-8.765, 4.134, 11.42], [0.011, 4.153, 11.372], [-4.377, 4.213, 13.249], [-1.466, 4.142, 12.817], [-7.32, 4.141, 12.929], [1.445, 4.058, 13.259], [-4.404, 6.242, 12.656], [-4.406, 1.994, 12.706], [-7.302, 6.178, 12.653], [-1.449, 2.156, 12.706], [1.002, 5.311, 14.99], [-0.996, 7.102, 14.992], [-3.107, 8.822, 14.578], [-5.29, 10.77, 14.968], [1.463, 8.277, 14.862], [-3.489, 5.779, 14.969], [-5.674, 7.716, 14.588], [0.83, 3.837, 17.133], [-1.257, 5.623, 17.179], [-3.359, 7.415, 17.046], [-5.421, 9.136, 17.045], [1.258, 6.793, 17.179], [-0.83, 8.576, 17.134], [-2.927, 10.344, 16.995], [1.044, 5.321, 19.325], [-1.046, 7.095, 19.325], [-3.136, 8.868, 19.325], [-5.226, 10.642, 19.325], [1.462, 8.277, 19.325], [-3.554, 5.912, 19.325], [-5.644, 7.686, 19.325], [0.835, 3.843, 21.548], [-1.255, 5.617, 21.548], [-3.345, 7.39, 21.548], [-5.436, 9.164, 21.548], [1.253, 6.799, 21.548], [-0.837, 8.573, 21.548], [-2.927, 10.346, 21.548]]}, "notes_on_the_results": {"warnings": ["The ceramic's top, from which the height is taken, is at its highest C, and 0.37 Å above the bare face's. Of the atoms in its outer 1 Å, 2 of 4 C have risen by 0.36 to 0.37 Å. The rest have kept their heights within 0.1 Å.", "The film wasn't laid on the reconstruction whose surface energy is given, but on a costlier one. On the lower one its height, its structure and any barrier could differ a good deal."], "why_null": "Values of work_of_adhesion_J_per_m2, work_to_part_J_per_m2, work_to_part_before_sides_relax_J_per_m2, work_to_part_by_PET_MAD_J_per_m2, given_back_as_sides_relax_J_per_m2 and contact_angle_degrees that aren't known to be sound are left out."}, "run_times": ["search of a film's placings with PET-MAD (76 atoms): 56 s on 16 vCPUs (AMD EPYC).", "r²SCAN+rVV10 relaxation of a slab, 5 runs (28 to 76 atoms): 38 to 415 s each on 16 vCPUs (AMD EPYC, Intel Xeon)."]}